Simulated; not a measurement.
{"material": "ZrO2 with Sr on 3.12% of the cation sites and compensating vacancies on 1.56% of the O sites, as a (001) film at +3% biaxial strain", "series": ["Fluorite oxides with 1 Sr on cation sites and 1 anion vacancy, in a cell of 32 formula units, as a (001) film at +3% strain: the host changes", "ZrO2 with 1 Sr on cation sites and 1 anion vacancy, in a cell of 32 formula units, as a (001) film: the strain changes", "ZrO2 with 1 X on cation sites and 1 anion vacancy, in a cell of 32 formula units, as a (001) film at +3% strain: the element X changes"], "method": "Plane-wave PAW DFT in our DFT code, with static nuclei, in a neutral periodic cell of 32 formula units, Zr31SrO63. Structures were searched with the learned potential PET-MAD, which also proposed the steps, and relaxed on r²SCAN+rVV10's forces at the k-point (¼, ¼, ¼). Values in r²SCAN, PBEsol and LDA are each relaxed again in that functional, on its own lattice, and HSE06's are single points on the r²SCAN+rVV10 structures. Energies, gaps and charges are taken on four k-points that include Γ, after a search for lower electronic states, which also tries spin in the main method, and in the others if the gap is narrow. A gap is between the last filled and the first empty level there, a defect's included. The smooth cutoff is centred at 570 eV, or 510 eV in HSE06. The film is a bulk cell with no surfaces, whose plane is held at this strain from the same composition's stress-free polar phase (positive is tensile). It can stretch and shear out of that plane. The polar phase's long axis is a, its polar and spacer layers alternate along b, and its polar axis is c. Space groups are those of the pure oxides. The starting state was tested for a plateau by relaxing its atoms further, towards 0.001 eV/Å, and then its cell if they moved, and any fall of over 0.5 meV per formula unit was kept. The reversed states and any minimum on a route weren't tested so. The cations are in one fixed quasi-random arrangement. Coordinations are Hoppe's effective ones, with their weighted bond lengths. The dopants' and vacancies' sites aren't searched again in the reversed state, so it can differ in energy. Uniform reversal is a climbing elastic band on which the rows of anions along c are held in step, as is the ions' net shift along a and b. The atoms are otherwise free. A barrier is its top over the starting state. That top wasn't tested for a second unstable direction, so a lower way may lie beside it. The polarisation is half the charge that a reversal moves along c, by Berry phases. Those phases, and the images' and the reversed state's energies, are at (¼, ¼, ¼). The steepest slope is the field along c at which the band's own path would run downhill throughout. Nothing is relaxed in a field, so it only estimates the intrinsic coercive field. Real films switch by nuclei and moving walls, at lower fields. The free path holds no atoms, and its barrier depends on the cell's size. It was searched with PET-MAD, on which its way between the saddles rests. The other methods have only the saddle that is highest in the main one.", "known_errors": ["The checks against measurements give mean differences, for r²SCAN+rVV10 unless another method is named. Our marks were set beforehand. A value's is in brackets, and changes between compositions or stresses have to be within 50% of their size, with 80% going the right way.", "The polarisation by the tetragonal route, against spontaneous ones inferred from Y-doped HfO2 films: 12% off on 3 values (mark 20%). This met our marks.", "That polarisation, against √3 times the remanent one of (111) HfO2 films with Ce, Y or Zr: 2.1 times as large on 5 values (mark 20%); the changes are 46% off; 2 of 2 go the right way. This missed our marks. A remanent value counts only the part of a film that is polar and switches.", "The steepest slope of a uniform reversal's energy against its polarisation, on the route where it's least, against the coercive fields along c of (111) HfO2 films with Ce, Y or Zr: 7.7 times as large on 5 values (mark 50%). This missed our marks. Films switch by nuclei and moving walls.", "Barriers have no measured values. Other dopants weren't checked, nor the effects of vacancies or strain.", "VASP's r²SCAN+rVV10 differs by 4% on 22 barriers (of 74 meV per formula unit on average).", "In undoped crystals, on 24 barriers (of 106 meV per formula unit on average), the differences from the RPA are 5% for r²SCAN+rVV10, 7% for r²SCAN, 5% for PBEsol, 9% for LDA and 12% for HSE06.", "The free path is searched twice, the second time harder, and the lower sound one is kept. ", "Our DFT code warns that the Berry phases' mesh is coarse, but 2×2×4 k-points changed 15 polarisations by 0.3% at most.", "Another quasi-random arrangement of the dopants changed 48 uniform barriers by 11% on average, and 37 meV per formula unit at most."], "doubts": ["Some of these results are doubtful; see the notes after them."], "starting_state": {"r²SCAN+rVV10": {"a_b_c_A": [5.44, 5.218, 5.024], "angles_deg": [90.1, 89.6, 90.0], "volume_per_cation_site_A3": 35.65, "by_element": {"Sr": {"coordination": 6.4, "bond_A": 2.477, "bader_charge_e": 1.6}, "Zr": {"coordination": 6.3, "bond_A": 2.151, "bader_charge_e": 2.69}, "O": {"coordination": 3.2, "bond_A": 2.155, "bader_charge_e": -1.35}}, "mean_anion_shifts_from_fluorite_A": {"tetragonal_along_a": 0.395, "polar_along_c": 0.232, "antipolar_along_c": 0.249}, "mean_stress_in_the_plane_GPa": 10.2}, "gap_eV": {"r²SCAN+rVV10": 3.83, "HSE06": 4.94}}, "uniform_reversal": {"by the tetragonal structure": {"motion": "The threefold oxygens go back through their fluorite sites, and the same layers end polar.", "barrier_meV_per_formula_unit": null, "polarisation_uC_per_cm2": {"r²SCAN+rVV10": 35.2, "PBEsol": 36.4, "LDA": 41.4}, "reversed_state's_energy_meV_per_formula_unit": {"r²SCAN+rVV10": 15.8, "PBEsol": 13.8, "LDA": 15.1}, "no_field": "The r²SCAN+rVV10 band left this route.", "r²SCAN+rVV10": {"tetragonal_minimum": "none, so the band may pass by other structures", "note": "A structure on the way lies below both polar states, so they're only metastable against it.", "anions'_mean_travel_against_the_cations_A": 0.434, "effective_charge_of_an_anion_over_that_travel_e": -1.83, "images": {"charge_switched_uC_per_cm2": [0.0, 6.2, 13.8, 23.1, 32.4, 37.0, 37.1, 36.7, 37.5, 38.6, 39.5, 40.6, 41.1, 40.8, 39.7, 43.3, 47.1, 52.0, 58.2, 65.0, 70.4], "energy_meV_per_formula_unit": [0.0, 2.5, -2.7, -21.6, -48.5, -65.3, -53.3, -23.7, 5.0, 19.9, 24.0, 19.9, 8.0, -8.1, -19.6, -16.7, -6.8, 2.5, 12.0, 16.0, 15.8], "largest_force_left_eV_per_A": 0.04}}, "top": {"r²SCAN+rVV10": {"a_b_c_A": [5.44, 5.218, 5.069], "angles_deg": [90.6, 85.3, 90.0], "volume_per_cation_site_A3": 35.84, "by_element": {"Sr": {"coordination": 6.5, "bond_A": 2.449, "bader_charge_e": 1.6}, "Zr": {"coordination": 5.7, "bond_A": 2.121, "bader_charge_e": 2.68}, "O": {"coordination": 2.9, "bond_A": 2.125, "bader_charge_e": -1.34}}, "mean_anion_shifts_from_fluorite_A": {"tetragonal_along_a": 0.369, "polar_along_c": -0.011, "antipolar_along_c": -0.009}, "mean_stress_in_the_plane_GPa": 6.9}, "gap_eV": {"r²SCAN+rVV10": 4.23, "HSE06": 5.37}}}, "with the layers changing roles": {"motion": "The spacer layers turn polar as the polar ones turn into spacers. Halfway is the Pbcn structure, or the tetragonal one where the antipolar shift vanishes.", "barrier_meV_per_formula_unit": {"r²SCAN+rVV10": 10.7}, "HSE06_along_the_band": {"about": "The r²SCAN+rVV10 top is image 11, where the start is 0. HSE06 was run on each inner image whose r²SCAN+rVV10 energy over the start is positive and exceeds 80% of HSE06's at that top, and its highest counts as its top. Its own path wasn't relaxed.", "energy_by_image_meV_per_formula_unit": {"1": -3.7, "10": -11.7, "11": 2.1, "the band's end": 6.6}}, "polarisation_uC_per_cm2": {"r²SCAN+rVV10": 35.9, "LDA": 41.9}, "steepest_slope_as_a_field_there_and_back_MV_per_cm": {"r²SCAN+rVV10": [22.9, 20.1]}, "reversed_state's_energy_meV_per_formula_unit": {"r²SCAN+rVV10": 9.8, "LDA": 12.2}, "no_field": "In LDA the band takes another way, or is too irregular for one.", "antipolar_shift_near_halfway_A": {"r²SCAN+rVV10": 0.26, "LDA": 0.28}, "r²SCAN+rVV10": {"note": "A structure on the way lies below both polar states, so they're only metastable against it.", "anions'_mean_travel_against_the_cations_A": 0.442, "effective_charge_of_an_anion_over_that_travel_e": -1.83, "images": {"charge_switched_uC_per_cm2": [0.0, 6.8, 14.4, 22.2, 29.0, 34.0, 36.2, 40.5, 44.7, 51.1, 59.1, 67.3, 71.7], "energy_meV_per_formula_unit": [0.0, 3.1, -0.6, -16.1, -35.8, -52.4, -63.0, -57.4, -37.2, -11.4, 5.3, 10.7, 9.8], "largest_force_left_eV_per_A": 0.03}}, "top": {"r²SCAN+rVV10": {"a_b_c_A": [5.44, 5.218, 5.048], "angles_deg": [90.4, 88.0, 90.0], "volume_per_cation_site_A3": 35.8, "by_element": {"Sr": {"coordination": 6.0, "bond_A": 2.437, "bader_charge_e": 1.6}, "Zr": {"coordination": 6.1, "bond_A": 2.138, "bader_charge_e": 2.69}, "O": {"coordination": 3.1, "bond_A": 2.144, "bader_charge_e": -1.35}}, "mean_anion_shifts_from_fluorite_A": {"tetragonal_along_a": 0.406, "polar_along_c": -0.183, "antipolar_along_c": 0.259}, "mean_stress_in_the_plane_GPa": 8.2}, "gap_eV": {"r²SCAN+rVV10": 3.92, "HSE06": 5.05}}}, "across the cation planes": {"motion": "The threefold oxygens go on through a plane of cations, by the Pbcm structure. That moves charge the opposite way to the other two routes.", "barrier_meV_per_formula_unit": {"r²SCAN+rVV10": 141.9, "PBEsol": 143.2, "LDA": 125.3, "HSE06": 187.3}, "polarisation_uC_per_cm2": {"r²SCAN+rVV10": 71.4, "PBEsol": 71.1, "LDA": 67.8}, "steepest_slope_as_a_field_there_and_back_MV_per_cm": {"r²SCAN+rVV10": [14.1, 14.0], "PBEsol": [14.1, 14.2], "LDA": [13.6, 13.6]}, "reversed_state's_energy_meV_per_formula_unit": {"r²SCAN+rVV10": 0.0, "PBEsol": 0.0, "LDA": -0.1}, "r²SCAN+rVV10": {"anions'_mean_travel_against_the_cations_A": 0.772, "effective_charge_of_an_anion_over_that_travel_e": -2.09, "images": {"charge_switched_uC_per_cm2": [0.0, 9.2, 20.6, 35.1, 52.5, 71.3, 90.5, 108.0, 122.4, 133.7, 142.7], "energy_meV_per_formula_unit": [0.0, 8.5, 37.4, 82.0, 123.7, 141.6, 123.2, 81.1, 36.6, 8.1, 0.0], "largest_force_left_eV_per_A": 0.03}}, "top": {"r²SCAN+rVV10": {"a_b_c_A": [5.44, 5.218, 4.842], "volume_per_cation_site_A3": 34.36, "by_element": {"Sr": {"coordination": 6.7, "bond_A": 2.508, "bader_charge_e": 1.6}, "Zr": {"coordination": 6.4, "bond_A": 2.169, "bader_charge_e": 2.67}, "O": {"coordination": 3.2, "bond_A": 2.161, "bader_charge_e": -1.34}}, "mean_anion_shifts_from_fluorite_A": {"tetragonal_along_a": 0.357, "polar_along_c": 0.595, "antipolar_along_c": 0.595}, "mean_stress_in_the_plane_GPa": 12.8}, "gap_eV": {"r²SCAN+rVV10": 3.23, "HSE06": 4.33}}}}, "easiest_uniform_route": {"r²SCAN+rVV10": "with the layers changing roles"}, "lowest_free_path_found": {"search": "PET-MAD relaxed 14 paths, towards 3 reversed states. The one that was kept, by its r²SCAN+rVV10 top, began as the route with the layers changing roles, taken as a moving front. It has 1 high summit in PET-MAD, of which r²SCAN+rVV10 refined 1.", "barrier_meV_per_formula_unit": {"r²SCAN+rVV10": 10.4, "PBEsol": 9.3, "LDA": 15.2}, "note": "Its rows of oxygen are in step at its top, as at a saddle of uniform reversal, though a single atom can lead the motion there.", "PET-MAD": {"deepest_well_on_the_way_under_both_polar_states_meV_per_formula_unit": 75}, "r²SCAN+rVV10": {"barrier_eV_per_cell": 0.33, "rows_of_oxygen_at_the_top": {"under a fifth of the way": 0, "on their way": 0, "over four fifths of the way": 16}}, "top": {"r²SCAN+rVV10": {"a_b_c_A": [5.44, 5.218, 5.045], "angles_deg": [90.4, 88.3, 90.0], "volume_per_cation_site_A3": 35.78, "by_element": {"Sr": {"coordination": 6.0, "bond_A": 2.44, "bader_charge_e": 1.6}, "Zr": {"coordination": 6.1, "bond_A": 2.14, "bader_charge_e": 2.69}, "O": {"coordination": 3.1, "bond_A": 2.145, "bader_charge_e": -1.35}}, "mean_anion_shifts_from_fluorite_A": {"tetragonal_along_a": 0.405, "polar_along_c": -0.19, "antipolar_along_c": 0.257}, "mean_stress_in_the_plane_GPa": 8.5}, "gap_eV": {"r²SCAN+rVV10": 3.9, "HSE06": 5.03}}}, "changes": {"from": "ZrO2 with Sr on 3.12% of the cation sites and compensating vacancies on 1.56% of the O sites, as a (001) film at 0% biaxial strain", "the barrier to uniform reversal with the layers changing roles, in meV per formula unit": "Not compared, as the two cases' bands pass by different structures halfway.", "the barrier to uniform reversal across the cation planes, in meV per formula unit": {"r²SCAN+rVV10": 11.3, "PBEsol": 8.1, "LDA": -7.4, "HSE06": 25.4, "methods_agree_on_the_sign": "no among these, but the polar phase isn't kept in r²SCAN"}, "the barrier on the lowest free path found, in meV per formula unit": {"r²SCAN+rVV10": -21.6, "PBEsol": -19.3, "LDA": -16.5, "methods_agree_on_the_sign": "yes among these, but the polar phase isn't kept in r²SCAN", "note": "The two paths lead to different reversed states, by different routes, which the methods can rank differently. The two paths differ in kind, as only one has its rows in step at its top."}, "the polarisation that reverses by the tetragonal structure, in μC/cm²": {"r²SCAN+rVV10": -12.9, "PBEsol": -12.5, "LDA": -9.1, "methods_agree_on_the_sign": "yes among these, but the polar phase isn't kept in r²SCAN"}, "the polarisation that reverses across the cation planes, in μC/cm²": {"r²SCAN+rVV10": 6.9, "PBEsol": 6.5, "LDA": 3.2, "methods_agree_on_the_sign": "yes among these, but the polar phase isn't kept in r²SCAN"}}, "r²SCAN+rVV10_structure_at_the_top_with_the_layers_changing_roles": {"cell_A": [[10.88, 0.0, 0.0], [0.0, 10.436, 0.0], [0.345, -0.065, 10.09]], "fractional_positions": {"Sr": "0.0041 0.9910 0.0172", "Zr": "0.0162 0.9992 0.5332; 0.9832 0.2481 0.2706; 0.9823 0.2635 0.7799; 0.0110 0.4934 0.0385; 0.0206 0.4856 0.5217; 0.9864 0.7622 0.2811; 0.0078 0.7266 0.7466; 0.2314 0.9940 0.2738; 0.2323 0.0079 0.7672; 0.2625 0.2566 0.0333; 0.2716 0.2613 0.5220; 0.2362 0.5075 0.2657; 0.2341 0.4908 0.7855; 0.2673 0.7640 0.0265; 0.2626 0.7656 0.5306; 0.5242 0.9905 0.0273; 0.5118 0.9901 0.5345; 0.4860 0.2416 0.2683; 0.4833 0.2569 0.7782; 0.5107 0.4897 0.0347; 0.5156 0.4870 0.5286; 0.4810 0.7540 0.2796; 0.4848 0.7394 0.7663; 0.7310 0.9968 0.2823; 0.7354 0.0150 0.7673; 0.7617 0.2671 0.0382; 0.7675 0.2642 0.5300; 0.7342 0.5063 0.2825; 0.7374 0.5029 0.7850; 0.7593 0.7493 0.0399; 0.7632 0.7648 0.5396", "O": "0.1765 0.1086 0.1181; 0.0638 0.0963 0.3577; 0.1841 0.0963 0.5884; 0.0731 0.1046 0.8246; 0.1054 0.3686 0.1630; 0.1633 0.3823 0.4107; 0.1097 0.3635 0.6555; 0.1410 0.3597 0.9102; 0.1764 0.5970 0.1006; 0.0668 0.6018 0.3576; 0.1597 0.6173 0.6302; 0.0702 0.5897 0.8654; 0.1200 0.8471 0.1593; 0.1420 0.8668 0.4065; 0.1118 0.8667 0.6499; 0.1648 0.8638 0.8929; 0.4285 0.1517 0.0989; 0.3186 0.1536 0.3513; 0.4261 0.1523 0.6121; 0.3194 0.1546 0.8600; 0.3576 0.3859 0.1570; 0.4135 0.3721 0.4081; 0.3580 0.3923 0.6542; 0.3931 0.3899 0.9050; 0.4190 0.6455 0.1192; 0.3138 0.6559 0.3633; 0.4191 0.6486 0.6024; 0.3229 0.6461 0.8578; 0.3605 0.8938 0.1530; 0.3930 0.8863 0.4077; 0.3609 0.8883 0.6573; 0.4258 0.8665 0.9108; 0.6720 0.1053 0.1193; 0.5635 0.0914 0.3602; 0.6735 0.1022 0.5992; 0.5694 0.1012 0.8547; 0.6062 0.3640 0.1591; 0.6590 0.3772 0.4130; 0.6090 0.3644 0.6590; 0.6436 0.3714 0.9080; 0.6692 0.5978 0.1143; 0.5645 0.5999 0.3621; 0.6698 0.6090 0.6220; 0.5774 0.6076 0.8728; 0.6041 0.8574 0.1573; 0.6441 0.8650 0.4136; 0.6106 0.8671 0.6659; 0.6957 0.8970 0.9239; 0.9156 0.1759 0.1090; 0.8147 0.1534 0.3598; 0.9207 0.1547 0.6119; 0.8217 0.1572 0.8653; 0.8542 0.4028 0.1608; 0.9068 0.3778 0.4102; 0.8579 0.3947 0.6588; 0.8895 0.3956 0.9103; 0.9242 0.6558 0.1128; 0.8142 0.6591 0.3657; 0.9217 0.6461 0.5984; 0.8308 0.6669 0.8605; 0.8481 0.8802 0.1637; 0.8938 0.8887 0.4200; 0.8679 0.8851 0.6841"}}, "notes_on_the_results": {"doubts": ["In r²SCAN, the polar phase relaxed to a structure nearer to the monoclinic phase. It ended 0.11 Å rms from the pure monoclinic phase, with 0 atoms over 0.7 Å from its sites, and 14% of the way to the tetragonal phase.", "In r²SCAN+rVV10 the band by the tetragonal structure falls into another phase, and has its top between two forms of that, so its top (24.0 meV per formula unit) isn't counted as this route's barrier, and nor are the other methods'.", "In PBEsol, the reversed state of the route with the layers changing roles relaxed to a structure nearer to the monoclinic phase. It ended 0.10 Å rms from the pure monoclinic phase, with 0 atoms over 0.7 Å from its sites, and 11% of the way to the tetragonal phase.", "In r²SCAN+rVV10 the band with the layers changing roles passes through a structure 63 meV per formula unit below both polar states. The barrier that is given counts from the start, and the climb out of that structure is larger.", "On the route with the layers changing roles none of HSE06's inner points lies above the end, so it's given no barrier.", "In LDA the band with the layers changing roles settled on another way than in r²SCAN+rVV10, so its top (16.1 meV per formula unit) isn't counted as this route's barrier.", "In PET-MAD the free path passes through a structure 75 meV per formula unit below both polar states. The barrier that is given counts from the start, and the climb out of that structure is larger.", "The structure found as the free path's top lies no higher than an end of its path in HSE06 (2.9 meV per formula unit), so it's no top there, and isn't given as a barrier."]}, "run_times": ["tighter r²SCAN+rVV10 relaxations of the phases in our DFT code, 5 runs (95 atoms): 53 to 136 s each on 8 vCPUs (AMD EPYC, Intel Xeon).", "one route's r²SCAN+rVV10 relaxations and elastic bands in our DFT code, with starts and steps from PET-MAD, 3 runs (95 atoms): 1,154 to 3,110 s each on 8 vCPUs (Intel Xeon).", "a search for paths with PET-MAD, and its r²SCAN+rVV10 saddles in our DFT code, 2 runs (95 atoms): 1,216 to 2,401 s each on 16 vCPUs (Intel Xeon).", "r²SCAN+rVV10 single points in our DFT code, with a search for lower electronic states and Bader charges (95 atoms): 3,188 s on 8 vCPUs (Intel Xeon).", "the phases, bands and saddle relaxed again in r²SCAN, in our DFT code, with steps from PET-MAD (95 atoms): 771 s on 8 vCPUs (Intel Xeon).", "tighter r²SCAN relaxations of the phases in our DFT code (95 atoms): 272 s on 8 vCPUs (Intel Xeon).", "r²SCAN single points in our DFT code, with a search for lower electronic states (95 atoms): 926 s on 8 vCPUs (Intel Xeon).", "the phases, bands and saddle relaxed again in PBEsol, in our DFT code, with steps from PET-MAD (95 atoms): 2,806 s on 8 vCPUs (Intel Xeon).", "tighter PBEsol relaxations of the phases in our DFT code (95 atoms): 264 s on 8 vCPUs (Intel Xeon).", "PBEsol single points in our DFT code, with a search for lower electronic states (95 atoms): 198 s on 8 vCPUs (Intel Xeon).", "the phases, bands and saddle relaxed again in LDA, in our DFT code, with steps from PET-MAD (95 atoms): 3,221 s on 8 vCPUs (Intel Xeon).", "tighter LDA relaxations of the phases in our DFT code (95 atoms): 391 s on 8 vCPUs (Intel Xeon).", "LDA single points in our DFT code, with a search for lower electronic states (95 atoms): 196 s on 8 vCPUs (Intel Xeon).", "HSE06 single points in our DFT code, with a search for lower electronic states (95 atoms): 3,043 s on 16 vCPUs (Intel Xeon).", "r²SCAN+rVV10 single points in our DFT code, with a search for lower electronic states and Berry phases (95 atoms): 3,379 s on 8 vCPUs (Intel Xeon).", "PBEsol single points in our DFT code, with a search for lower electronic states and Berry phases (95 atoms): 811 s on 8 vCPUs (Intel Xeon).", "LDA single points in our DFT code, with a search for lower electronic states and Berry phases (95 atoms): 1,450 s on 8 vCPUs (Intel Xeon).", "HSE06 single points in our DFT code, with a search for lower electronic states, 2 runs (95 atoms): 17 to 27 s each on one H100."]}